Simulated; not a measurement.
{"formula": "TbNiGa2", "space_group": "Cmcm", "property": "relaxed structure and formation energy", "method": {"name": "r²SCAN", "program": "our DFT code", "known_error": "On compounds of trivalent lanthanides with 4f in the core in our tests, it missed measured volumes by 1.5% and five formation enthalpies by 0.1 eV per atom on average. Its competing phases and elements may have used one too. Put on one zero, their energies agreed within 0.13 meV per atom in nine of ten, but about one magnetic run in fifty ended in another state."}, "notes": ["A learned potential took the relaxation's first steps, and DFT finished it. No distortion of lower symmetry was looked for, except any that an order of spins or orbitals brings, so the crystal may be unstable against one.", "The hull is built from a list of measured and predicted phases of these elements, in the same method. Most of those were relaxed by a learned potential and then loosely by DFT, which in a few left the potential's cell as it was.", "The states at the Fermi level are averaged over about 0.1 eV.", "A real form can lie above another if it is made at high pressure or temperature. DFT can also misrank two forms, as r²SCAN puts rutile above anatase, and hcp Co above bcc.", "Tb is calculated as trivalent, with its 4f electrons held in the core, so their moment and levels are left out. Its PAW file is pslibrary's, regenerated with an added f projector that was set by agreement with VASP.", "Holding 4f in the core leaves false steps in formation energy from one lanthanide to the next. The energy above the hull mostly cancels these steps. A frozen 4f shell overstates the lanthanides' contraction. In our r²SCAN tests against measured cells, insulators' volumes were typically 2% too large with Pr or Nd and 1 to 2% too small with Dy to Tm, against 0.5% too large with Y, La or Lu."], "structure": {"cell": {"a": 4.066, "b": 10.2, "c": 6.625}, "sites": [["Tb", "4c", 0, 0.0682, 0.25], ["Ni", "4c", 0, 0.7879, 0.25], ["Ga", "8f", 0, 0.3502, 0.055]], "relaxed_in": "r²SCAN", "before_relaxation": {"source": "a calculated one from the Materials Project", "space_group": "Cmcm", "cell": {"a": 4.062, "b": 10.197, "c": 6.619}, "sites": [["Tb", "4c", 0, 0.0678, 0.25], ["Ni", "4c", 0, 0.7883, 0.25], ["Ga", "8f", 0, 0.3499, 0.0547]]}}, "values": {"formation_energy_eV_per_atom": -0.7, "energy_above_hull_meV_per_atom": 14, "band_gap_eV": 0.0, "states_at_fermi_level_per_eV_per_atom": 0.37, "unenhanced_sommerfeld_coefficient_mJ_per_K2_per_mol_of_atoms": 0.86, "density_g_per_cm3": 8.63, "volume_Å3_per_atom": 17.17, "magnetic_order_without_4f_moments": "none", "dimensions_of_bonding": 3, "is_polar": false, "nearest_neighbours_Å": {"Ni–Ga": 2.46, "Tb–Ni": 2.86}, "neighbours": {"Tb": "3 Ni (1 at 2.86 and 2 at 3.03 Å), 10 Ga (4 at 2.98, 2 at 3.15 and 4 at 3.28 Å) and 2 Tb at 3.59 Å", "Ni": "6 Ga (2 at 2.46 and 4 at 2.49 Å) and 3 Tb (1 at 2.86 and 2 at 3.03 Å)", "Ga": "3 Ni (1 at 2.46 and 2 at 2.49 Å), 4 Ga (1 at 2.58, 2 at 2.97 and 1 at 3.14 Å) and 5 Tb (2 at 2.98, 1 at 3.15 and 2 at 3.28 Å)"}, "shortest_distances_of_other_pairs_Å": {"Ni–Ni": 3.96}, "lowest_mixture_of_other_formulas": [{"formula": "Tb2Ni3Ga5", "space_group": "Ibam", "share_of_atoms": 0.625, "formation_energy_eV_per_atom": -0.658, "structure_is_from": "Alexandria"}, {"formula": "TbGa2", "space_group": "P6/mmm", "share_of_atoms": 0.188, "formation_energy_eV_per_atom": -0.785, "structure_is_from": "the Materials Project"}, {"formula": "TbNiGa", "space_group": "Pnma", "share_of_atoms": 0.188, "formation_energy_eV_per_atom": -0.669, "structure_is_from": "the Materials Project"}], "energy_above_that_mixture_meV_per_atom": -16}, "notes_on_the_results": {"notes": ["The formation energy is relative to hcp Tb (taken without spin, though weak 5d moments would lower it by about 20 meV per atom), ferromagnetic fcc Ni and α-Ga.", "The crystal lies 14 meV per atom above another structure of this formula, one built by analogy with a form of SmNiGa₂, in space group Cmmm. That structure has a formation energy of −0.714 eV per atom and 17.8 Å³ per atom, and is listed with 8 atoms in its primitive cell. On its own mesh of k-points, that structure's gap is zero in r²SCAN.", "The relaxed crystal is itself among the listed phases, one from the Materials Project, and the Materials Project or the COD lists a sample in its space group.", "No lower state came from starting with parallel or opposed spins."]}, "run_times": {"relaxation_and_ground_state": ["The learned potential PET-OMat, first guess at the structure, which DFT may not use (8 atoms): 10 s on 4 vCPUs (AMD EPYC).", "Our DFT code, r²SCAN single point, 8 runs (8 atoms): from 7 s (240 k-points, light settings) to 19 s (240 k-points, spin-polarised, light settings) on 4 vCPUs (AMD EPYC), summing to 1.9 min.", "Our DFT code, r²SCAN single point, 4 runs (16 atoms, spin-polarised, light settings): from 12 s (120 k-points) to 15 s (144 k-points) on 16 vCPUs (AMD EPYC), summing to 55 s.", "Our DFT code, r²SCAN relaxation, 2 runs (8 atoms): 12 s (300 k-points, 8 steps) and 16 s (640 k-points, 6 steps) on 16 vCPUs (AMD EPYC).", "Our DFT code, r²SCAN single point with band energies (8 atoms, 320 k-points, bands at 286 k-points): 9 s on 16 vCPUs (AMD EPYC).", "Together these used 33 vCPU-minutes."]}}